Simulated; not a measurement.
{"formula": "Ca8N4S", "space_group": "F-43m", "property": "refractive index and optical absorption", "method": {"name": "r²SCAN by independent particles, moved to HSE06's gap, without excitons, local fields, phonons or spin–orbit coupling", "program": "dft", "known_error": "In our tests on 54 crystals with direct gaps over 1.2 eV, it missed the refractive index measured below the gap by 3% on average, while Abbe numbers were about a quarter too high, and absorption near the edge was often only half the measured."}, "notes": ["The onsets share the error of HSE06's gap. In our tests on 150 semiconductors to which it gave 1 to 4 eV, HSE06 missed the measured gap by 0.3 eV on average, and was up to about 1 eV too narrow in ionic ones."], "caution": "Some of these results are doubtful; see the notes after them.", "values": {"refractive_index_at_long_wavelengths": 2.67, "electronic_permittivity": 7.11, "refractive_index_at_589_nm": 1.24, "abbe_number": null, "onset_of_direct_absorption_at_1_per_μm_eV": 1.32, "onset_above_band_gap_eV": 0.0, "onset_of_direct_absorption_at_10_per_μm_eV": 1.37, "direct_absorption_at_589_nm_per_μm": 36, "efficiency_of_an_ideal_solar_cell_0.5_μm_thick_by_direct_absorption_percent": 33.1}, "structure": {"cell": {"a": 10.53}, "sites": [["Ca", "16e", 0.1445, 0.1445, 0.1445], ["Ca", "16e", 0.6082, 0.6082, 0.6082], ["N", "16e", 0.376, 0.376, 0.376], ["S", "4a", 0, 0, 0]], "relaxed_in": "r²SCAN", "starting_structure": "a calculated one from the Alexandria database"}, "ground_state": {"method": "r²SCAN", "program": "dft", "energy_above_hull_meV_per_atom": 55, "magnetic_order": "none"}, "notes_on_the_results": {"notes": ["Every transition is moved up by 0.31 eV, which makes the least direct gap 1.32 eV, as in HSE06. That is also its band gap.", "The transition across r²SCAN's least direct gap, at L, is weak: its Kane energy 2|p|²/m is 0.74 eV, as a mean over polarisations. The first transition at that point whose mean Kane energy is 1 eV or more lies 2.73 eV higher. But absorption is strong just above that gap, so the transition across the least direct gap doesn't describe the edge.", "Up to 8 eV, the mean ε₂, smoothed, has 5 peaks, of which the lowest in energy and the most prominent are 12 at 1.5 eV, 7.0 at 2.0 eV, 5.7 at 4.2 eV and 5.0 at 6.5 eV.", "Light of 589 nm lies above the direct gap, so the index there is the real part of a complex one, which we haven't tested and which can change fast with the wavelength. The index doesn't rise from 656 nm to 486, where it is 2.87 and 1.79, so it has no Abbe number.", "Sunlight (AM1.5G) offers 35.5 mA/cm² above the band gap of 1.32 eV, of which a film 500 nm thick on a mirror, with no reflection at its front, absorbs 35.1. With only the radiative loss of a perfect absorber with that gap, a film's efficiency would be 33.1%.", "The remaining notes are on the crystal's structure and ground state.", "At its size, the gap in r²SCAN is typically 20 to 40% too narrow, by our tests, and can be under half the real one."]}, "run_times": {"this_property": ["HSE06 single point with band energies (13 atoms, 4×4×4 k-mesh, bands at 1 k-point): 33 s on 16 vCPUs (AMD EPYC).", "r²SCAN single point with independent-particle optics, 2 runs (13 atoms, 4×4×4 k-mesh): 16 s (1 k-point for the optics, 60 empty bands) and 2.4 min (95 empty bands) on 4 vCPUs (AMD EPYC).", "Together these used 19 vCPU-minutes."]}}